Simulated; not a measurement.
{"formula": "Sc3Fe", "space_group": "Pnma", "property": "Bader charges", "method": {"name": "r²SCAN, with Bader's analysis of the density", "program": "our DFT code", "known_error": "In our tests on over 100 crystals, our DFT code's and VASP's mean charges of an element differed by 0.01 e in the median, and by about 0.3 e at most, in perchlorates, where our DFT code's match a calculation with all the electrons."}, "notes": ["A Bader charge is not an oxidation state: in a salt it's usually smaller, and in an alloy it also counts how the atoms share the space.", "Our own script averages the atoms' charges, and gives any maximum of the density on a bond between two like atoms of a non-metal or metalloid to those atoms.", "Electrons between the atoms, as in an electride, count as an atom's unless the density has a maximum there.", "The remaining notes are on the crystal's structure and ground state.", "r²SCAN puts the magnetic metals Cr, Fe and Co too low in energy beside many of their compounds, so one that has been made can seem unstable, most of all where that element is among its competing phases.", "r²SCAN can give a metal moments that are too large, or that the real one lacks, and can choose the wrong order."], "caution": "Some of these results are doubtful; see the notes after them.", "values": {"mean_charges_e": {"Sc": null, "Fe": -2.81}, "mean_basin_volumes_Å3": {"Sc": 15.5, "Fe": 33.6}, "electrons_outside_the_atoms_per_formula_unit": null}, "structure": {"cell": {"a": 6.523, "b": 8.524, "c": 5.979}, "sites": [["Sc", "4c", 0.0312, 0.25, 0.1086], ["Sc", "8d", 0.1859, 0.0501, 0.6727], ["Fe", "4c", 0.4025, 0.25, 0.9588]], "relaxed_in": "r²SCAN", "starting_structure": "a calculated one from the Alexandria database"}, "ground_state": {"method": "r²SCAN", "program": "our DFT code", "energy_above_hull_meV_per_atom": 111, "magnetic_order": "antiferromagnetic"}, "notes_on_the_results": {"notes": ["The density has maxima away from the nuclei, whose 0.35 electrons per formula unit belong to no atom.", "Some are so faint that a small change of the density could remove them. Sc has +1.06 e with them and about +0.94 without, so its charge is not settled.", "The basins leave out 4% of the cell, where the density is under 0.001 electrons per bohr³ or belongs to no atom.", "The remaining notes are on the crystal's structure and ground state.", "Another structure of this formula, one built by analogy in space group Pnma too but with its atoms arranged differently, lies 15 meV per atom below the crystal."]}, "run_times": {"this_property": ["Our DFT code, r²SCAN single point with Bader charges (16 atoms, 280 k-points, spin-polarised): 2.3 min on 16 vCPUs (AMD EPYC)."]}}